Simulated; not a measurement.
{"formula": "Sr2LaMn2O7", "space_group": "I4/mmm", "property": "optical response and colour of a metal", "method": {"name": "r²SCAN+U (U = 1.7 eV on Mn)", "program": "dft", "known_error": "In our tests on 21 metals, its reflectance near 633 nm missed the measured one by 4 percentage points in the median, but by 19 to 28 in copper, TiN and AuAl₂, and in an earlier test by 38 in VN."}, "notes": ["The spectrum is that of independent particles, without local fields or spin–orbit coupling. The free electrons' damping isn't calculated, but taken as 0.1 eV. The transitions between bands are smeared by 0.1 eV, and their lifetimes, which would smooth peaks and dips, are left out.", "A reflectance is a flat surface's at normal incidence, and the colour is that of its mirror reflection in daylight. They and ε are means over polarisations. The film is free-standing and has that mean ε, and the sunlight is AM1.5G. The sphere is far smaller than the wavelength, and a value for a range is a mean over photon energy. The dip is the lowest clear local minimum from 390 to 750 nm, and its place is only rough.", "These are the figures of the magnetic order that is given, and can change much with that order. The plasma energy and colour can be far off if the moments are false. r²SCAN+U misplaces the f levels of La, so the transitions from or to them are unreliable.", "The lowest plasmon is taken as the first energy at which ε₁ rises through zero with an ε₂ under 2, or under 5 if that zero is sharp. The strongest peak of energy loss can lie far higher. Over 8 eV ε₁ often grazes zero, so the plasmon can be many eV wide, and another zero could have counted. Its energy hasn't been tested against measurement.", "The remaining notes are on the crystal's structure and ground state.", "r²SCAN+U can choose the wrong magnetic order, or give one to a crystal that really has none."], "caution": "The crystal's structure or ground state is in some doubt; see the notes after the results.", "structure": {"cell": {"a": 3.874, "c": 20.016}, "sites": [["Sr", "4e", 0, 0, 0.1834], ["La", "2a", 0, 0, 0], ["Mn", "4e", 0, 0, 0.402], ["O", "2b", 0, 0, 0.5], ["O", "4e", 0, 0, 0.3068], ["O", "8g", 0, 0.5, 0.0921]], "relaxed_in": "r²SCAN+U (U = 1.7 eV on Mn)", "starting_structure": "a calculated one from the Alexandria database"}, "values": {"unscreened_plasma_energy_of_free_electrons_eV": 2.78, "least_unscreened_plasma_energy_over_polarisations_eV": 0.6, "polarisation_of_plasmon_and_onset": "across c", "lowest_plasmon_eV": 11.55, "interband_onset_eV": null, "reflectance_percent": {"450 nm": 12, "550 nm": 13, "633 nm": 14, "650 nm": 14}, "permittivity_at_633_nm": {"ε1": 3.4, "ε2": 1.5}, "dip_in_reflectance": {"wavelength_nm": 510, "reflectance_percent": 10}, "interband_ε2": {"0.5 eV": 1.9, "0.75 eV": 2.0, "1 eV": 1.6, "1.25 eV": 1.3, "1.5 eV": 1.4, "2 eV": 1.5, "3 eV": 1.6, "5 eV": 3.5}, "colour_CIELAB": {"L*": 42, "a*": 5, "b*": 2, "C*": 5}, "sunlight_absorbed_by_an_opaque_piece_percent": 73, "daylight_through_a_10_nm_film_percent": 82, "width_of_hyperbolic_range_eV": 0.94, "absorption_of_a_small_sphere_in_water_um2_per_um3": {"400 to 700 nm": 8.5, "700 to 1350 nm": 19}, "mean_interband_ε2_from_800_to_2500_nm": 1.7}, "ground_state": {"method": "r²SCAN+U", "program": "dft", "energy_above_hull_meV_per_atom": 0, "magnetic_order": "ferromagnetic", "kind_of_order_is_decided_in_this_method": false}, "notes_on_the_results": {"notes": ["The free electrons' plasma energy is 2.78 eV (3.4 across c and 0.6 along c). The plasmon is given for light polarised across c, where the crystal conducts best. That polarisation's ε₁ first rises through zero at 1.60 eV, but with an ε₂ of 2.3 that is too damped to count as a plasmon. With such a loss a zero counts only if its width is under a fifth of its energy, and this one's width is 1.36 eV. The lowest zero that is sharp, or has little loss, is the plasmon at 11.55 eV.", "Up to 8 eV, the mean ε₂ of the transitions between bands has 5 peaks, of which the lowest in energy and the most prominent are 2.2 at 0.6 eV, 4.4 at 4.7 eV, 4.3 at 5.4 eV and 4.2 at 7.1 eV. For light polarised across c, the ε₂ of the transitions between bands is already over 1 at 0.3 eV, the lowest energy that is looked at, so no onset is given. But it falls under 1 higher up. Counting only energies below 5 eV, it stays there longest from 2.36 eV, and that stretch ends at 4.24 eV. A clear window, in which it stays under 1 just above the plasmon, is looked for only where the plasmon lies under 5 eV.", "At 633 nm, by axis, ε is 1.2 + 1.8i across c and 7.9 + 0.92i along c. Depending on the polarisation, it reflects 10% across c and 23% along c, a contrast of 13 points.", "Between 0.5 and 5 eV, a small sphere of it in water absorbs with its most prominent peak at 1.19 eV, where its cross-section for each volume is 33 μm² per μm³ and ε is −3.1 + 2.5i for the polarisation that absorbs most. The sphere's plasmon needs ε₁ near −3.5 and a small ε₂.", "From 0.3 eV, the lowest energy that is looked at, to 1.24 eV the crystal is hyperbolic: ε₁ is negative for one polarisation and positive for another, and in both larger in size than ε₂. The loss matters least at 0.47 eV, where ε is −42 + 13i across c and 4.9 + 0.43i along c. Its upper end is set by the negative ε₁, and just beyond it ε is −2.4 + 2.4i across c.", "The remaining notes are on the crystal's structure and ground state.", "The magnetic order is undecided, since the lowest states are too close to rank with confidence.", "The Mn ions lie on a symmetry axis and, by a rough count from the net moment, may have their d level partly filled, and no run started from a Jahn–Teller distortion that alternates from ion to ion. So r²SCAN+U could have missed a gap that needs such a distortion, or an order of the orbitals or charges.", "The crystal comes out as a metal with its U, which suits insulators: a U favours moments, and an order of charges or orbitals that would open a gap can be missed."]}, "run_times": {"this_property": ["r²SCAN+U single point with independent-particle optics (12 atoms, 784 k-points, 81 empty bands, k·p interpolation between the k-points, spin-polarised): 21 min on 16 vCPUs (AMD EPYC)."]}}